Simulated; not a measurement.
{"formula": "Li2ZnSnSe4", "space_group": "Pc", "property": "relaxed structure and ground state", "method": {"name": "PBE", "program": "dft", "in_general": "The crystal is relaxed with density functional theory in a plane-wave PAW code, using PBE, a GGA functional, with spin. DFT starts from a learned potential's guess (PET-MAD or PET-OMat) where that lies near the starting structure, and from the starting structure too where the guess goes far. A few collinear magnetic orders are tried wherever a moment survives, and the relaxation keeps the starting symmetry unless such an order lowers it. All this is at 0 K, for perfectly ordered crystals, without zero-point energy, spin–orbit coupling, a Hubbard U or long-range dispersion forces."}, "structure": {"cell": {"a": 6.794, "b": 7.142, "c": 10.821, "beta": 128.8}, "sites": [["Li", "2a", 0, 0.1583, 0], ["Li", "2a", 0.2529, 0.3354, 0.7552], ["Zn", "2a", 0.7467, 0.3249, 0.2504], ["Sn", "2a", 0.4988, 0.1729, 0.5025], ["Se", "2a", 0.1158, 0.1823, 0.499], ["Se", "2a", 0.3797, 0.3288, 0.2501], ["Se", "2a", 0.6269, 0.1675, 0.0073], ["Se", "2a", 0.8698, 0.3454, 0.7515]], "relaxed_in": "PBE", "starting_structure": "a measured one from the Crystallography Open Database", "before_relaxation": {"space_group": "Pc", "cell": {"a": 6.685, "b": 7.03, "c": 10.671, "beta": 128.74}, "sites": [["Li", "2a", 0, 0.159, 0], ["Li", "2a", 0.262, 0.3307, 0.766], ["Zn", "2a", 0.7396, 0.3249, 0.248], ["Sn", "2a", 0.4905, 0.1733, 0.4991], ["Se", "2a", 0.1115, 0.1819, 0.4969], ["Se", "2a", 0.3713, 0.329, 0.2493], ["Se", "2a", 0.6181, 0.165, 0.0036], ["Se", "2a", 0.8616, 0.343, 0.7473]]}}, "values": {"volume_Å3_per_atom": 25.58, "density_g_per_cm3": 4.17, "formation_energy_eV_per_atom": -0.821, "band_gap_eV": 1.54, "least_direct_gap_eV": 1.54, "magnetic_order": "none"}, "measured": ["Measured at an unlisted temperature: a = 6.685 Å, b = 7.030 Å, c = 10.671 Å and β = 128.74° (Zhang et al., Dalton Transactions, 2015; COD 7035178). The relaxed volume is 4.6% larger. In the measured cell, the relaxed fractional coordinates put every atom within 0.11 Å of its measured place."], "notes_on_the_results": {"notes": ["Relaxed Li₂ZnSnSe₄: space group Pc, 16 atoms in the primitive cell, 25.58 Å³ per atom, 4.17 g/cm³", "Neighbours: Li1 and Li2 have 4 Se at 2.55 to 2.61 Å [LiSe₄ tetrahedron, angles 106 to 113°]. Zn has 4 Se at 2.47 to 2.50 Å [ZnSe₄ tetrahedron, angles 106 to 114°]. Sn has 4 Se (3 at 2.57 and 1 at 2.58 Å) [SnSe₄ tetrahedron]. Se1, Se2, Se3 and Se4 have 1 Zn at 2.47 to 2.50 Å, 2 Li at 2.55 to 2.61 Å and 1 Sn at 2.57 to 2.58 Å.", "Formation energy: −0.821 eV per atom, from bcc Li (space group Im-3m), hcp Zn (space group P6_3/mmc), grey Sn (space group Fd-3m) and trigonal Se (space group P3_121).", "Magnetism: no moments survive from a start with parallel spins.", "Band gap (PBE): 1.54 eV, direct, at Γ."]}, "run_times": {"this_calculation": ["PBE single point, 2 runs (16 atoms): 20 s (36 k-points, spin-polarised) and 57 s (96 k-points) on 4 vCPUs.", "PBE relaxation (16 atoms, 36 k-points, 5 steps): 8 s on 16 vCPUs (AMD EPYC).", "PBE single point with band energies (16 atoms, 24 k-points, bands at 66 k-points): 11 s on 16 vCPUs (AMD EPYC).", "PBE single point with band energies (16 atoms, 24 k-points, bands at 11 k-points): 28 s on 4 vCPUs (Intel Xeon).", "Together these used 12 vCPU-minutes."]}}